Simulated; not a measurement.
{"film": "NiAl", "face": "NiAl(110)", "precursor": "Ni(Me-amd)2", "co_reactants": ["Al(N(CH3)2)3", "H2"], "abbreviations": {"HMe-amd": "N,N'-dimethylacetamidine, C4H10N2", "Me-amd": "N,N'-dimethylacetamidinate, C4H9N2"}, "about": "A calculated cycle of thermal atomic layer deposition (ALD), in growth on one face of the film itself, so it says nothing of nucleation on another material. Its values are calculated, and use a measurement only where they say so. The precursor and the process may never have been tried, and volatility wasn't calculated. * marks an adsorbed species, (g) a gas and (s) a solid. Formulas show which atoms are joined, and no multiple bonds.", "caveat": "In rev-vdW-DF2's tests of this slab with Cl, CO and an adatom, a finer k-mesh than the energies' moved an energy of adsorption by up to 0.02 eV (1.2%), a wider cell (where the site was the same) by 0.01 eV (1.1%), and more held layers by 0.04 eV (2.9%), where the percentages are of those energies' mean size.", "series": ["Thermal ALD on NiAl(110) with Al(N(CH3)2)3 and then H2, in which the metal's precursor changes", "Thermal ALD on NiAl(110) from Ni(Me-amd)2, in which the co-reactant changes", "Thermal ALD from Ni(Me-amd)2 and Al(N(CH3)2)3 and then H2, in which the film or its face changes"], "conditions": "Ni(Me-amd)2 at 10 Pa for 2 s, then Al(N(CH3)2)3 at 100 Pa for 10 s, then H2 at 100 Pa for 10 s, each followed by 5 s in vacuum. Single Al(N(CH3)2)3 units are in equilibrium with larger molecules, which are taken to land as such units with no barrier.", "method": {"slab": "The slab was cut from the crystal at rev-vdW-DF2's lattice (a = 2.881 Å), and is 6.2 Å thick, with its lowest 50% of atoms held and Al and Ni outermost. In rev-vdW-DF2 it had the lowest surface energy of 8 endings of 5 low-index faces that aren't polar, each in its smallest cell, at chemical potentials midway between those of the film's equilibria with its two neighbouring solids.", "dft": "Plane-wave PAW DFT in our DFT code. Each adsorbed fragment and each step was calculated alone on a slab about 11 to 14 Å wide. Learned potentials proposed poses and paths, and rev-vdW-DF2 gave the structures and the adsorbates' harmonic vibrations. r²SCAN+rVV10, optB88-vdW and RPBE are single points on those. optB88-vdW is close kin to rev-vdW-DF2, so their agreement shows little. RPBE has no dispersion, and can leave a molecule unbound on those structures, which acts as a false barrier to its landing, so its kinetics means little for bulky precursors.", "network": "The steps were listed by rule: the loss of each ligand, the scissions of small fragments, chosen transfers of H and of ligands, and the ways to volatile products. A step outside that list may be faster. A metal complex or silane that any of our cycles doses is taken only in the pose in which it lands, even where a step makes it on the face. Some have a form that is lower by 0.2 to about 2 eV, so such a step can be far too slow. A larger ligand breaks down only by the one or two routes that a rough search with the learned potential PET-MAD found easiest, and takes H in one order. That choice matters: for one Ru precursor, adding other cycles' carbon fragments cut the growth 7 to 600 times, and the precursor's own deposition thousands of times. The co-reactant by itself runs on all this cycle's steps, which depend on the precursor's ligands, so its own deposit, and whether growth counts as self-limited, can differ greatly between cycles on one face.", "rates": "Harmonic transition-state theory, on the adsorbates' own modes less a saddle's lowest, with those under 50 cm⁻¹ raised to that, and ideal gases with their full entropy. There's no tunnelling, and equivalent paths count once. Diffusion and a molecule's landing in its adsorbed state are assumed to have no barrier. An atom joins or leaves a solid, with no barrier, as a bare adatom. On a flat face a lone one usually lies well above the solid, so the last ligand may leave more easily at a real step or island. A metal atom can also do so with one of the face's O, as at a kink, and in a further run with one halogen. Either can give etching, which may or may not be real. Where DFT's layers of a compound film's own elements, or of Al or Zn, gather into islands, atoms also pass straight between those and the solids, which can speed etching as well as growth, though a step's values are a lone adatom's. Other atoms first have to leave theirs.", "simulation": "Our own mean-field rate equations, with 15 sites a nm² and nothing fitted to measurements, ran from the clean face for up to 100 cycles. Residues can go on building up for thousands, so even a growth that isn't marked as still changing may later fall, or stop. By-products never return, one with a metal, Si or B but no C or H leaves no faster than its vapour pressure in that functional allows (where it isn't also a reactant, and the calculated solids and 100 Pa of O2 can make it up; RPBE's is often many powers of ten above the others', and can give false etching), and the face keeps its structure. In a cycle, residues stay on top and block the face, and a solid that their chemical potentials favour is only noted. The precursor was also run by itself, on the steps that all its cycles on this face share, and once more with its metal's carbides, nitrides, oxides and phosphides free to grow and one atomic layer of the film within reach. Any carbon of its own can also become graphite, with no barrier, in a third such run, and in no other. In those three its own O, and its N except on a nitride, are crowded as its other fragments are. No other solid has a surface of its own, so the model can miss the growth of an oxide that ends a real window. The cycles ended sooner only where they repeated exactly, or were very slow to integrate. Any others are marked as still changing if their deposit varied by over 5% plus 0.005 atoms a nm² in the last 30, unless they swing. A swing's mean can depend on the time steps. The metal and each calculated compound of the film's two elements can grow, with no barrier to nucleation or to mixing, though a bare metal atom reaches a compound only through its pure solid, and one atomic layer of the earlier film can react in each cycle, or in the whole of a reactant's run by itself. Many windows rest on that depth. Bare foreign adatoms that are under 1e-20 a site name no solid, unless the face also holds islands of them, or bare carbon chains.", "crowding": "A fragment's binding weakens as in DFT's layers of it, or of one with the same two or more atoms other than H, and steeply beyond the densest, which a small cell can make too sharp for a large ligand. Any other, and NH3, is raised by the layer's spreading pressure times its van der Waals footprint, and if it's volatile by at most its binding. Any attraction in DFT's layers is left out, unless single atoms gather into islands. A gas with a calculated vapour pressure counts as volatile above 1e-4 Pa, a sharp switch that can itself start or stop the growth. Only this cycle's own layers lend their curves, so another cycle on this face may crowd the same fragment differently. A molecule that may lie on top of the layer takes almost no room, so one that evaporates slowly can pile up past a layer. A metal complex's saddle is raised as its reactants are, and any other by the mean of its two sides. There are no hydrogen bonds between unlike species, so NH3 and H2O are hindered too much. In 5678 of our rev-vdW-DF2 calculations of a fragment or a saddle in a layer of another, made after this rule was chosen, the mean rise was 0.52 eV, and 0.80 eV by this rule, whose mean error was 0.50 eV (77% of the rises' mean size). 40% of those layers were of O, CO, Cl or F, and 75% on pure metals. A full layer can jam, since a step's products need their whole size in it, which can give a false lack of growth. Growth can be very sensitive to those sizes: making one residue 7% smaller cut one cycle's a hundredfold, and giving fragments that differ only in H their own sizes, in place of one, moved some onsets by over 200 K, in several functionals alike. The model also assumes that H crowds only H, that bare metal atoms crowd only each other, that a co-reactant's own O, N, halogen, Si, B, Al or Zn species crowd only each other (but for O beside a halide or oxide precursor), and that all the rest crowd each other. In DFT's layers those groups do crowd each other. The assumption stands in for a real layer's defects and for reactions on top of it, so the groups' amounts can add up to more than a real face holds. One further run has a single group. Where a layer was calculated in two cells, and its lone fragment binds more strongly in the wider one than in the narrower, that gain is left out, as is any smaller repulsion."}, "checks_against_measurements": ["This model missed our pass mark against published processes (70% of each outcome right, and temperatures within 50 K, better than guessing their median and 75% in order). So did an earlier version, whose cases guided its changes. It ran at its own doses, on flat faces, and is fitted to no case, but wasn't built blind to any. Growth counted, self-limited or not, at any temperature that the paper tried, unless one foreign solid stayed favoured. The figures are rev-vdW-DF2's. Its new cases are too few for a pass. Of 6 processes that grew the metal, it grew it in 3, but all of those are just old cases with one more dose. In 6 that grew an oxide or a nitride, it grew no metal, but nothing else either. For 7 precursors, its temperatures of decomposition were a mean 219 K from the published ones (42% of the absolute temperature; +162 K with its sign), or 120 K (23%; +40 K) if their carbon can become graphite, against 85 K for guessing their median. Many of the published ones are only upper bounds, and one is disputed. On the old cases, which are no test of the changes, it grew the metal in 19 of the 24 that did (RPBE in 4, and rev-vdW-DF2 in 2 if every adsorbate crowds every other), and wrongly in 3 of the 11 that didn't. It was off by 78 K (16%; +58 K) in 18 lowest reported temperatures of growth, against 47 K for guessing, and by 267 K (50%; +255 K) in 8 of decomposition, or 126 K (24%; +37 K) with graphite, against 86 K. Temperatures outside 50 to 650 °C count as those ends, and without graphite 9 of the 15 precursors didn't decompose below 650 °C. Most of the processes that grew the metal burn the ligands of Ru, Rh or Ir, and none confirms the model's growth from a chloride, or of a silicide or an aluminide.", "Against the tabulated enthalpies of 26 whole reactions of 12 precursors (halides, carbonyls and RuO₄), for each molecule of precursor, the mean absolute error was 1.57 eV (47% of the mean size) in rev-vdW-DF2, 1.59 (47%) in r²SCAN+rVV10, 1.94 (57%) in optB88-vdW and 1.76 (52%) in RPBE. Every one was too far uphill in every method, so the methods' spread doesn't show this error. VASP repeated three of them in all but RPBE, and was a further 0.05 to 0.36 eV uphill (2% to 13% of the error). In rev-vdW-DF2, 93 differences between them of over 0.3 eV (5.1 on average) were 15% off, and 95% had the right sign. So rev-vdW-DF2 missed our pass mark (0.5 eV and 15%). For 3 that burn two precursors' ligands, the mean absolute error was 5.53 eV (8.9% of the mean size) in rev-vdW-DF2, 4.46 (7.1%) in r²SCAN+rVV10, 5.67 (9.1%) in optB88-vdW and 4.88 (7.8%) in RPBE. So rev-vdW-DF2 missed our pass mark (the same).", "Against 15 barriers of small molecules on Ru, Rh, Ir and NiAl, derived from measurements (three are those of functionals that match molecular beams, one of them RPBE), the mean absolute error was 0.41 eV (46% of the mean size) in rev-vdW-DF2, 0.50 (55%) in r²SCAN+rVV10, 0.35 (39%) in optB88-vdW and 0.16 (18%) in RPBE. On average rev-vdW-DF2 put the 7 from the gas 0.56 eV (77%) too low, the 5 splittings on the surface 0.29 eV (31%) too low and the 3 recombinations 0.28 eV (22%) too high. In rev-vdW-DF2, 29 differences between them of over 0.2 eV (0.87 on average) were 58% off, and 86% had the right sign. So rev-vdW-DF2 missed our pass mark (0.2 eV and 25%, with differences under 50% off and 85% right in sign). RPBE met it. Trends between faces are barely tested. No measured case had a halogen, a precursor or a large ligand, or was on Mo or a silicide.", "Against 9 binding energies of H, O and small molecules on Ru, Rh and Ir, derived from measurements, the mean absolute error was 0.33 eV (29% of the mean size) in rev-vdW-DF2, 0.49 (43%) in r²SCAN+rVV10, 0.33 (29%) in optB88-vdW and 0.29 (25%) in RPBE. In rev-vdW-DF2, all of them were too strong. RPBE's error is mostly that of NH₃ and two alkanes, which it binds too weakly or not at all. In rev-vdW-DF2, 7 differences between them of over 0.2 eV (0.61 on average) were 25% off, and 100% had the right sign. So rev-vdW-DF2 missed our pass mark (0.2 eV and 25%, with differences under 50% off and 85% right in sign). Trends between faces are barely tested. No measured case had a halogen, a precursor or a large ligand, or was on Mo or a compound."], "this_network": {"fragments": 66, "steps": {"with a saddle": 102}, "layers": 15}, "how_steps_are_given": "Each functional's list is the reaction energy and the barrier (electronic, in eV), and log10 of the rate constant per second at 200, 300 and 400 °C. All are for the bare face, and count from reactants that lie apart, so crowding changes them. A rate is the constant times each reactant's coverage, and a landing's is for one site at its dose's pressure. The bonds and the prefactor are rev-vdW-DF2's, and the prefactor goes with the electronic barrier at 300 °C. The lists of fastest steps rank only scissions, chosen transfers and desorption, and not additions or most other reverse steps, which may be faster.", "cycle": {"simulation": "rev-vdW-DF2's at 100 °C", "outcome": "growth, off the film's composition, with solid C favoured; the deposit rises steeply with a longer dose of Ni(Me-amd)2, to several layers", "its last cycle's balance for each Ni atom, to two figures, without traces but with side reactions, which an endless supply of gas can make huge": "Ni(Me-amd)2(g) + 0.095 [Al(N(CH3)2)3]2(g) → 0.99 Ni(s) + 0.19 Al(N(CH3)2)2(Me-amd)(g) + 0.72 HMe-amd(g) + 0.79 CH3NC(CH3)NCH2(g) + 0.3 CH3CHNCH3(g) + 0.17 CH3NCH2(g) + 0.11 CH2NH(g) + 0.18 HCN(g) + 0.13 H2(g)", "route": "One closed route along that cycle's net flows, for one unit of Ni. Others run beside it, so its net reaction needn't be the balance. On balance this route takes up no Al(N(CH3)2)3 and H2.", "net": {"reaction": "Ni(Me-amd)2(g) → Ni(s) + HMe-amd(g) + CH3NC(CH3)NCH2(g)", "electronic energy, and free energy at 200, 300 and 400 °C with each gas at 1 bar, in eV": {"rev-vdW-DF2": [0.25, -0.57, -0.73, -0.89], "r²SCAN+rVV10": [0.37, -0.45, -0.61, -0.77], "optB88-vdW": [0.31, -0.51, -0.67, -0.83], "RPBE": [0.01, -0.81, -0.97, -1.12]}, "agreement": "The functionals agree on the sign at 300 °C, where they differ by up to 0.36 eV, or 48% of its mean size.", "by_other_methods": {"about": "Enthalpy at 298 K, partly from measurement. The gases and the solid's free atoms are in each method, in Gaussians, with rev-vdW-DF2's vibrations. The atoms condense by their elements' measured enthalpies of sublimation (CRC Handbook, 2000), and a compound forms from its elements in rev-vdW-DF2. It has no spin–orbit coupling, whose lowering of a heavy atom would put deposition further downhill. No rate or simulation uses it. Against the tabulated enthalpies of 12 reductions of gaseous halides and oxides by H₂, the mean absolute error was 0.46 eV (20% of the mean size) in ωB97M-V, 0.55 (23%) in ωB97M(2) and 0.35 (15%) in CCSD(T). So ωB97M-V missed our pass mark (0.5 eV and 15%). On the 26 reactions by which the slabs' methods were checked, the mean absolute error was 0.72 eV (21% of the mean size) in ωB97M-V, 0.85 (25%) in ωB97M(2) and 0.32 (9.4%) in CCSD(T). On the 3 that burn ligands, the mean absolute error was 1.68 eV (2.7% of the mean size) in ωB97M-V, 1.68 (2.7%) in ωB97M(2) and 0.32 (2.1%) in CCSD(T) (on the 1 that gave a value). No scored case had Rh or Ir. The double hybrid ωB97M(2) can break down on Ni and Co complexes: it gives 4.0 eV for Ni(CO)4 → Ni + 4 CO, over twice CCSD(T)'s 1.9. No scored case had Co.", "enthalpy_at_25_°C_eV": {"CCSD(T)": 0.5, "ωB97M-V": -0.11, "ωB97M(2)": 0.86}}}, "doses": [{"dose": "Ni(Me-amd)2", "sum": "Ni(Me-amd)2(g) → Ni(s) + HMe-amd(g) + CH3NC(CH3)NCH2(g)", "steps": [{"step": "Ni(Me-amd)2(g) → Ni(Me-amd)2*", "rev-vdW-DF2": [-3.33, 0.0, 3.7, 3.7, 3.7], "r²SCAN+rVV10": [-3.45, 0.0, 3.7, 3.7, 3.7], "optB88-vdW": [-3.51, 0.0, 3.7, 3.7, 3.7], "RPBE": [-0.98, 0.0, 3.7, 3.2, 2.1]}, {"step": "Ni(Me-amd)2* → Ni(Me-amd)* + Me-amd*", "rev-vdW-DF2": [-0.01, 0.42, 8.2, 9.0, 9.5], "r²SCAN+rVV10": [0.05, 0.49, 7.5, 8.4, 9.0], "optB88-vdW": [-0.05, 0.39, 8.6, 9.3, 9.8], "RPBE": [-0.51, 0.38, 8.7, 9.4, 9.9], "bonds_at_the_saddle": "Ni–N 3.11 Å", "log10_prefactor": 12.7}, {"step": "Ni(Me-amd)* → Ni* + Me-amd*", "rev-vdW-DF2": [0.23, 0.43, 7.6, 8.4, 9.0], "r²SCAN+rVV10": [0.32, 0.49, 7.1, 8.0, 8.6], "optB88-vdW": [0.21, 0.44, 7.5, 8.4, 8.9], "RPBE": [0.38, 0.78, 3.9, 5.4, 6.4], "bonds_at_the_saddle": "Ni–N 3.21 Å", "log10_prefactor": 12.2}, {"step": "Me-amd* → CH3NC(CH3)NCH2* + H*", "rev-vdW-DF2": [0.25, 1.07, 2.5, 4.3, 5.5], "r²SCAN+rVV10": [0.05, 0.94, 4.0, 5.5, 6.5], "optB88-vdW": [0.39, 1.22, 1.0, 3.0, 4.4], "RPBE": [0.58, 1.4, -0.9, 1.4, 3.1], "bonds_at_the_saddle": "C–H 1.57 Å", "log10_prefactor": 13.7}, {"step": "Me-amd* + H* → HMe-amd*", "rev-vdW-DF2": [0.33, 0.86, 3.9, 5.4, 6.5], "r²SCAN+rVV10": [0.32, 0.95, 2.9, 4.6, 5.8], "optB88-vdW": [0.39, 0.91, 3.3, 5.0, 6.2], "RPBE": [0.73, 0.89, 2.0, 3.7, 4.9], "bonds_at_the_saddle": "N–H 1.37 Å", "log10_prefactor": 13.0}, {"step": "HMe-amd* → HMe-amd(g)", "rev-vdW-DF2": [1.34, 1.34, 6.4, 8.8, 10.4], "r²SCAN+rVV10": [1.57, 1.57, 3.9, 6.7, 8.7], "optB88-vdW": [1.37, 1.37, 6.1, 8.5, 10.2], "RPBE": [-0.29, 0.0, 13.0, 13.1, 13.1], "log10_prefactor": 20.6}, {"step": "CH3NC(CH3)NCH2* → CH3NC(CH3)NCH2(g)", "rev-vdW-DF2": [2.4, 2.4, -5.7, -1.4, 1.6], "r²SCAN+rVV10": [2.71, 2.71, -9.0, -4.2, -0.7], "optB88-vdW": [2.41, 2.41, -5.8, -1.5, 1.5], "RPBE": [0.96, 0.96, 9.6, 11.2, 12.4], "log10_prefactor": 19.7}, {"step": "Ni* → Ni(s)", "reaction_energy_eV": {"rev-vdW-DF2": -0.96, "r²SCAN+rVV10": -1.2, "optB88-vdW": -0.92, "RPBE": -0.87}}]}]}, "competing_reactions": {"fastest_steps_of_each_reactant_and_ligand": {"Ni(Me-amd)2*": [{"step": "Ni(Me-amd)2* → Ni(Me-amd)* + Me-amd*", "values": "as above"}, {"step": "Ni(Me-amd)2* → Ni(CH3NC(CH3)NCH2)(Me-amd)* + H*", "rev-vdW-DF2": [0.32, 1.11, 1.9, 3.7, 5.0], "r²SCAN+rVV10": [0.07, 0.97, 3.4, 4.9, 6.0], "optB88-vdW": [0.48, 1.26, 0.3, 2.3, 3.8], "RPBE": [0.88, 1.54, -2.7, -0.1, 1.7], "bonds_at_the_saddle": "C–H 1.58 Å", "log10_prefactor": 13.4}, {"step": "Ni(Me-amd)2* + H* → Ni(Me-amd)* + HMe-amd*", "note": "Its top is the highest of several saddles.", "rev-vdW-DF2": [0.32, 1.16, 0.4, 2.4, 3.9], "r²SCAN+rVV10": [0.37, 1.25, -0.6, 1.7, 3.3], "optB88-vdW": [0.34, 1.24, -0.5, 1.7, 3.3], "RPBE": [0.22, 1.4, -2.2, 0.3, 2.1], "bonds_at_the_saddle": "Ni–N 1.98 Å, N–H 1.42 Å", "log10_prefactor": 12.6}, {"step": "Ni(Me-amd)2* → Ni(Me-amd)2(g)", "rev-vdW-DF2": [3.33, 3.33, -13.2, -7.2, -3.0], "r²SCAN+rVV10": [3.45, 3.45, -14.4, -8.2, -3.8], "optB88-vdW": [3.51, 3.51, -15.0, -8.7, -4.3], "RPBE": [0.98, 0.98, 11.9, 13.1, 13.1], "log10_prefactor": 22.1}], "Al(N(CH3)2)3*": [{"step": "Al(N(CH3)2)3* → Al(N(CH3)2)2* + N(CH3)2*", "rev-vdW-DF2": [0.36, 0.69, 6.1, 7.3, 8.2], "r²SCAN+rVV10": [0.35, 0.75, 5.5, 6.8, 7.8], "optB88-vdW": [0.44, 0.71, 5.8, 7.1, 8.0], "RPBE": [0.41, 0.64, 6.6, 7.7, 8.6], "bonds_at_the_saddle": "Al–N 2.85 Å", "log10_prefactor": 13.4}, {"step": "Al(N(CH3)2)3* → Al(N(CH3)2)3(g)", "rev-vdW-DF2": [2.57, 2.57, -7.3, -2.6, 0.6], "r²SCAN+rVV10": [2.76, 2.76, -9.3, -4.3, -0.9], "optB88-vdW": [2.69, 2.69, -8.6, -3.7, -0.4], "RPBE": [0.75, 0.75, 12.1, 13.1, 13.1], "log10_prefactor": 19.9}], "H2*": [{"step": "H2* → H2(g)", "rev-vdW-DF2": [0.04, 0.04, 11.8, 11.7, 11.6], "r²SCAN+rVV10": [0.04, 0.04, 11.8, 11.7, 11.6], "optB88-vdW": [0.05, 0.05, 11.6, 11.6, 11.5], "RPBE": [-0.01, 0.0, 12.3, 12.1, 11.9], "log10_prefactor": 12.0}, {"step": "H2* → 2 H*", "note": "Its top is the highest of several saddles.", "rev-vdW-DF2": [-0.57, 0.21, 8.8, 9.0, 9.2], "r²SCAN+rVV10": [-0.86, 0.01, 10.9, 10.8, 10.7], "optB88-vdW": [-0.44, 0.33, 7.5, 8.0, 8.3], "RPBE": [-0.36, 0.38, 6.9, 7.5, 7.9], "bonds_at_the_saddle": "H–H 1.26 Å", "log10_prefactor": 10.9}], "Me-amd*": [{"step": "Me-amd* → CH3NC(CH3)NCH2* + H*", "values": "as above"}], "N(CH3)2*": [{"step": "N(CH3)2* → CH3NCH2* + H*", "rev-vdW-DF2": [0.19, 0.82, 5.2, 6.5, 7.4], "r²SCAN+rVV10": [0.04, 0.73, 6.2, 7.3, 8.1], "optB88-vdW": [0.27, 0.93, 4.0, 5.5, 6.6], "RPBE": [0.37, 0.99, 3.4, 5.0, 6.2], "bonds_at_the_saddle": "C–H 1.56 Å", "log10_prefactor": 13.7}]}, "the_precursor_alone": {"about": "One dose and purge of the precursor on the clean face at 400 °C, in rev-vdW-DF2's simulation.", "gases_given_off_less_taken_up_per_nm2": {"CH3NC(CH3)NCH2(g)": 9600, "H2(g)": 7700, "Ni(Me-amd)2(g)": -6400, "HCN(g)": 3000, "CH3NCCH2(g)": 1500, "CH3CHNCH3(g)": 1500, "HMe-amd(g)": 300}, "left_on_each_nm2": {"CN*": 4.9, "Ni*": 1.7, "N*": 0.22}, "one_of_its_routes": "Ni(Me-amd)2(g) → Ni(s) + 2 CH3NC(CH3)NCH2(g) + H2(g)", "steps": [{"step": "Ni(Me-amd)2(g) → Ni(Me-amd)2*", "values": "as above"}, {"step": "Ni(Me-amd)2* → Ni(Me-amd)* + Me-amd*", "values": "as above"}, {"step": "Ni(Me-amd)* → Ni* + Me-amd*", "values": "as above"}, {"step": "Me-amd* → CH3NC(CH3)NCH2* + H*", "times": "2", "values": "as above"}, {"step": "CH3NC(CH3)NCH2* → CH3NC(CH3)NCH2(g)", "times": "2", "values": "as above"}, {"step": "2 H* → H2*", "note": "Its top is the highest of several saddles.", "rev-vdW-DF2": [0.57, 0.78, 5.4, 6.9, 7.9], "r²SCAN+rVV10": [0.86, 0.87, 4.4, 6.1, 7.3], "optB88-vdW": [0.44, 0.78, 5.5, 7.0, 8.0], "RPBE": [0.36, 0.74, 5.8, 7.3, 8.3], "bonds_at_the_saddle": "H–H 1.26 Å", "log10_prefactor": 13.8}, {"step": "H2* → H2(g)", "values": "as above"}, {"step": "Ni* → Ni(s)", "values": "as above"}]}, "by_thermodynamics": {"about": "Each reactant's most favourable overall reaction by itself or with the film, whatever its rate, among the calculated solids and this network's gases, by rev-vdW-DF2's free energy at 300 °C.", "Ni(Me-amd)2": {"reaction": "23/2 NiAl(s) + Ni(Me-amd)2(g) → 5/2 Ni5Al3(s) + 4 AlN(s) + 7/2 C(s) + 9/2 CH4(g)", "electronic energy, and free energy at 200, 300 and 400 °C with each gas at 1 bar, in eV": {"rev-vdW-DF2": [-12.3, -13.9, -14.15, -14.4], "r²SCAN+rVV10": [-12.71, -14.31, -14.57, -14.81], "optB88-vdW": [-13.36, -14.96, -15.22, -15.46], "RPBE": [-10.34, -11.93, -12.19, -12.44]}, "agreement": "The functionals agree on the sign at 300 °C, where they differ by up to 3.03 eV, or 22% of its mean size."}, "Al(N(CH3)2)3": {"reaction": "10 NiAl(s) + [Al(N(CH3)2)3]2(g) → 2 Ni5Al3(s) + 6 AlN(s) + 3 C(s) + 9 CH4(g)", "electronic energy, and free energy at 200, 300 and 400 °C with each gas at 1 bar, in eV": {"rev-vdW-DF2": [-14.63, -19.82, -20.74, -21.63], "r²SCAN+rVV10": [-15.45, -20.65, -21.56, -22.46], "optB88-vdW": [-15.64, -20.83, -21.74, -22.64], "RPBE": [-13.9, -19.09, -20.0, -20.9]}, "agreement": "The functionals agree on the sign at 300 °C, where they differ by up to 1.74 eV, or 8% of its mean size."}, "H2": "none"}, "decomposition_in_the_gas": {"method": "Single points in Gaussian bases in our DFT code, on PBE0-D3(BJ) structures, for the single steps that a search with the learned potential OrbMol-v2 found likeliest. Saddles have transition-state theory's rates, and bonds that break without one a ceiling, from rejoining at every collision. The rates are for 10 Pa of the vapour in 100 Pa of N2, and are forward ones alone, so less is lost where the products rejoin. Surfaces, chains and routes of several steps aren't counted, and can be far faster. Against 5 measured rates of silanes' and aluminium alkyls' eliminations at high pressure, the rates were off by a mean factor of 18.1 in ωB97M-V, 19.8 in PBE0-D3(BJ) and 86.0 in r²SCAN-D4. As free-energy barriers, in ωB97M-V, 8 differences between them of over 0.2 eV (0.68 on average) were 29% off, and 100% had the right sign. So ωB97M-V missed our pass mark (tenfold, with differences under 50% off and 85% right in sign). No transition metal's rate was checked, nor the slowing at low pressure. These rates aren't in the simulation.", "Ni(Me-amd)2": {"fastest_at_400_°C": "Ni(Me-amd)2 → NiH(Me-amd) + CH3NC(CH3)NCH2", "doubts": ["Some of these results are doubtful; see the notes after them."], "log10 of a ceiling on the calculated channels' forward rate per second at 200, 300 and 400 °C": {"ωB97M-V": [-7.4, -2.3, 1.3], "PBE0-D3(BJ)": [-8.8, -3.4, 0.4], "r²SCAN-D4": [-7.5, -3.5, -0.3], "ωB97M(2)": [-10.5, -4.7, -1.8], "CCSD(T)": [-9.3, -5.1, -1.8]}, "notes_on_the_results": {"doubts": ["The fastest channel, Ni(Me-amd)2 → NiH(Me-amd) + CH3NC(CH3)NCH2, needs a change of spin, so its real rate may be lower by many powers of ten.", "ωB97M-V's energy of Ni(Me-amd)2 → NiH(Me-amd) + CH3NC(CH3)NCH2 is 43 kJ/mol below CCSD(T)'s 326 (both electronic), so the main value is unsure.", "The energy of Ni(Me-amd)2 → NiH(Me-amd) + CH3NC(CH3)NCH2 by ωB97M(2) lies 43 kJ/mol outside the other functionals' 283 to 305 (all electronic). Either side may be wrong."]}}, "Al(N(CH3)2)3": {"fastest_at_400_°C": "Al(N(CH3)2)3 → AlH(N(CH3)2)2 + CH3NCH2", "doubts": ["These are the rates of the route through single Al(N(CH3)2)3 alone, and neither the vapour's rate nor a ceiling on it: at 300 °C it's mostly oligomers, which may decompose far faster by themselves.", "Some of these results are doubtful; see the notes after them."], "log10 of the calculated channels' forward rate per second at 200, 300 and 400 °C": {"ωB97M-V": [-10.5, -5.0, -1.2], "PBE0-D3(BJ)": [-9.6, -4.3, -0.5], "r²SCAN-D4": [-8.3, -3.2, 0.4], "ωB97M(2)": [-10.5, -5.0, -1.2], "CCSD(T)": [-10.8, -5.3, -1.4]}, "notes_on_the_results": {"doubts": ["The splitting of Al2(N(CH3)2)6 isn't counted as decomposition. In ωB97M-V, under 0.1% of the formula units in 10 Pa are single Al(N(CH3)2)3 at 100 °C, and 16.8% at 400 °C. The total lacks their reactions with each other, and the oligomers' own channels."]}}, "H2": {"fastest_at_400_°C": "H2 → 2 H", "log10 of a ceiling on the calculated channels' forward rate per second at 200, 300 and 400 °C": {"ωB97M-V": [-39.8, -31.6, -25.8], "PBE0-D3(BJ)": [-38.0, -30.1, -24.5], "r²SCAN-D4": [-39.4, -31.3, -25.6], "ωB97M(2)": [-39.8, -31.6, -25.8], "CCSD(T)": [-40.2, -31.9, -26.1]}}}}, "simulated_growth": {"about": "Simulated every 25 °C. Growth is the metal's atoms a nm² in the last cycle, and counts from 0.15. It's unlimited, as in chemical vapour deposition, if it's over 30 or if a dose of the precursor by itself still deposits over a quarter as much after 200 to 1,900 s of it, on the shared steps, which lack any traps or routes that this cycle's add. That deposit may then still be changing, by tenfold or more. What one reactant deposits otherwise is named at about that share, and etching is a net loss of the metal. Such rates assume an endless supply of gas. Self-limited growth needn't be saturated, since the cycle may clear the residues that stop a reactant by itself. A window is where growth is self-limited, the metal's share of the deposit is within 9 at.% of the film's, the precursor doesn't go on depositing with its residues, and no foreign solid is named. One is named only if it's favoured at the end of every dose (in unlimited growth, of the precursor's), among the elements and the incomplete set of compounds, nearly all binary, that were calculated. The face also has to hold over one atom a nm² of each of its foreign elements, even if only in whole ligands, so a solid may be favoured within a window too. Of several, the one that gains most for each of its atoms is named, though another may be more stable. Where the cycles swing, and no solid passes that test in all of them, one that passes it in over half of them is named. Wherever growth passed those tests as self-limited, up to five cycles were also run with the precursor's dose 100 times as long, and likewise with that of any co-reactant with Al or Zn. The precursor's part of a deposit is its metal, and that co-reactant's is all the rest. Unless that part was then under 4.5 atoms a nm², or under 7.5 times the usual growth, whole runs followed with the dose 10 and 100 times as long, and one that swings gives its mean. A rise from one length to the next is steep if each usual dose's length adds over 0.15 atoms a nm², and over a quarter of the usual growth. Growth doesn't count as self-limited where that part passes 45 atoms a nm² (80 for the precursor on a metal, with a co-reactant of Si or B, or with one of Al or Zn where the precursor alone deposits under 0.15) with or after a steep rise, even if it then levels off. Where the hundredfold dose gave under 45, but over 13.5 and over 22.5 times the usual growth, a dose 1,000 times as long was run too, which counts only if its own rise is steep. All those runs start from the clean face, which a longer dose can poison sooner, so a rise can be missed. The amounts are given up to 400 °C, and not for the further runs. All four functionals put every checked deposition from a halide, a carbonyl or RuO4 too far uphill, by about half of its enthalpy's mean size, so a lack of growth, or etching, may be false even where they agree.", "doubt": "Any metal from the precursor by itself grows at this compound face's rates, though it would soon cover the face, so such growth may be false. As the precursor lands, a ligand already lets go of much of its hold on the metal, so its binding includes that, and its first barriers aren't those of the whole molecule. Whether a search finds such a form is partly chance, and can make similar precursors' binding differ by over 2 eV. The precursor's carbon has no sink in the model's main runs, so any that stays shuts the face, and limits the growth by assumption. A lack of deposition by the precursor alone, or a window's upper end, is therefore no sign that it's stable. In the other limit, if its carbon can also become graphite with no barrier, which may be too easy, the precursor alone first goes on depositing at 75 °C in rev-vdW-DF2. Only bare C atoms and chains become graphite, so any other fragments can jam the face, and delay that by over 100 K. At 300 °C in r²SCAN+rVV10 the cycles don't settle, but swing, and their mean is given. Such swings need the model's uniform layer, and may not be real. In rev-vdW-DF2 at 350 to 400 °C a dose converts or removes nearly all of the main solid in the one layer within reach, so with a deeper reach it might go on.", "rev-vdW-DF2": {"outcomes": {"50 °C": "self-limited growth, off the film's composition, with solid C favoured", "75 °C": "unlimited growth, off the film's composition, with solid C favoured", "100 to 125 °C": "growth, off the film's composition, with solid C favoured; the deposit rises steeply with a longer dose of Ni(Me-amd)2, to several layers", "150 to 325 °C": "unlimited growth, off the film's composition, with solid C favoured", "350 °C": "unlimited growth, with solid C favoured; a dose converts or removes nearly all of the main solid within reach, so the amounts may depend on that assumed depth", "375 to 400 °C": "unlimited growth, off the film's composition, with solid C favoured; a dose converts or removes nearly all of the main solid within reach, so the amounts may depend on that assumed depth", "425 to 600 °C": "unlimited growth, off the film's composition, with solid C favoured; a dose converts or removes nearly all of the main solid within reach, so the amounts may depend on that assumed depth; the co-reactant by itself, from the clean face, goes on depositing its own metal", "625 to 650 °C": "unlimited growth, off the film's composition, with solid C favoured; the co-reactant by itself, from the clean face, goes on depositing its own metal"}, "°C": [100, 150, 200, 250, 300, 350, 400], "Ni in a cycle": [3.6, 150, 1000, 4400, 8700, 8000, 6700], "Al in a cycle": [0.0071, 0.58, 11, 100, 800, 6500, 12000], "Ni from the precursor alone, with no sink for its carbon": [0.73, 17, 800, 3800, 6700, 6100, 5500], "Ni from the precursor alone, if its residues can form solids, and its carbon graphite, with no barrier": [0.73, 17, 800, 3800, 6200, 3600, 3200], "atoms from Al(N(CH3)2)3 alone, in one dose after a long exposure of the clean face": [0, 0.0098, 0.038, 1.2, 18, 180, 1100], "atoms a nm² in a cycle with longer doses of Ni(Me-amd)2": {"50 °C, where a longer dose's amounts are still changing": {"times as long": [1, 10, 100], "Ni": [0.8, 1.0, 4.3]}, "100 °C": {"times as long": [1, 10, 100], "Ni": [3.6, 29, 350], "Al": [0.0071, 0, 0]}, "125 °C": {"times as long": [1, 10, 100], "Ni": [30, 280, 2600], "Al": [0.037, 0.035, 0.029]}}, "still_changing_in_the_last_cycle": "50 to 75 °C", "C left in broken ligands by its first dose": [5.2, 4.1, 4.9, 5.3, 5.4, 5.1, 4.9]}, "r²SCAN+rVV10": {"outcomes": {"50 to 75 °C": "no growth of NiAl, with solid C favoured", "100 °C": "self-limited growth, off the film's composition, with solid C favoured", "125 to 175 °C": "self-limited growth, off the film's composition, with solid AlN favoured", "200 °C": "self-limited growth, off the film's composition, with solid C favoured", "225 to 275 °C": "self-limited growth, off the film's composition, with solid AlN favoured", "300 °C": "self-limited growth, with solid AlN favoured", "325 °C": "self-limited growth, off the film's composition", "350 °C": "self-limited growth, off the film's composition; a dose converts or removes nearly all of the main solid within reach, so the amounts may depend on that assumed depth", "375 to 400 °C": "unlimited growth, off the film's composition, with solid AlN favoured; a dose converts or removes nearly all of the main solid within reach, so the amounts may depend on that assumed depth", "425 °C": "unlimited growth, off the film's composition, with solid C favoured", "450 °C": "unlimited growth, with solid C favoured", "475 to 650 °C": "unlimited growth, off the film's composition, with solid C favoured"}, "°C": [100, 150, 200, 250, 300, 350, 400], "Ni in a cycle": [0.33, 1.3, 2.4, 3.5, 4.1, 6.1, 13], "Al in a cycle": [0, 0, 0, 0.052, 4.5, 22, 34], "Ni from the precursor alone, with no sink for its carbon": [0, 0, 0, 0.013, 0.14, 1.3, 9.9], "Ni from the precursor alone, if its residues can form solids, and its carbon graphite, with no barrier": [0, 0, 0, 0.013, 0.14, 1.3, 9.8], "atoms a nm² in a cycle with longer doses of Al(N(CH3)2)3": {"275 °C": {"times as long": [1, 10, 100], "Ni": [3.5, 4.8, 5.2], "Al": [0.35, 8.0, 28]}, "300 °C": {"times as long": [1, 10, 100], "Ni": [4.1, 5.1, 5.1], "Al": [4.5, 19, 35]}}, "atoms a nm² in a cycle with longer doses of Ni(Me-amd)2": {"325 °C": {"times as long": [1, 10, 100], "Ni": [5.3, 9.2, 47], "Al": [11, 14, 24]}, "350 °C": {"times as long": [1, 10, 100], "Ni": [6.1, 18, 130], "Al": [22, 34, 66]}}, "where_the_layer_swings_from_cycle_to_cycle_so_that_the_last_ones'_mean_is_given": "300 °C", "C left in broken ligands by its first dose": [6.7, 6.8, 6.8, 6.7, 6.6, 6.5, 6.6], "at_75_°C_where_the_cycles_give_no_growth": {"left_on_each_nm2": {"CN*": 6.6, "Al(N(CH3)2)3*": 1.7, "H*": 0.16}, "most_limiting_step": "CN* + H* → CNH*, in the dose and purge of H2. Its barrier on the bare face is 1.14 eV. Made ten times faster both ways, it raises the growth a few cycles later from 0.058 to 0.27, the most of 15 tried that pile up no residue. Over the last 20 of 200 more cycles the mean growth is 0.24 with that haste, and 0.058 without."}}, "optB88-vdW": {"outcomes": {"50 to 75 °C": "self-limited growth, off the film's composition, with solid C favoured", "100 °C": "unlimited growth, off the film's composition, with solid C favoured", "125 to 175 °C": "growth, off the film's composition, with solid C favoured; the deposit rises steeply with a longer dose of Ni(Me-amd)2, to several layers", "200 °C": "unlimited growth, off the film's composition, with solid C favoured; a dose converts or removes nearly all of the main solid within reach, so the amounts may depend on that assumed depth", "225 to 350 °C": "unlimited growth, off the film's composition, with solid C favoured", "375 °C": "unlimited growth, off the film's composition, with solid C favoured; a dose converts or removes nearly all of the main solid within reach, so the amounts may depend on that assumed depth", "400 to 425 °C": "unlimited growth, with solid C favoured; a dose converts or removes nearly all of the main solid within reach, so the amounts may depend on that assumed depth", "450 to 525 °C": "unlimited growth, off the film's composition, with solid C favoured; a dose converts or removes nearly all of the main solid within reach, so the amounts may depend on that assumed depth", "550 to 600 °C": "unlimited growth, off the film's composition, with solid C favoured; a dose converts or removes nearly all of the main solid within reach, so the amounts may depend on that assumed depth; the co-reactant by itself, from the clean face, goes on depositing its own metal", "625 to 650 °C": "unlimited growth, off the film's composition, with solid C favoured; the co-reactant by itself, from the clean face, goes on depositing its own metal"}, "°C": [100, 150, 200, 250, 300, 350, 400], "Ni in a cycle": [0.51, 4.2, 28, 730, 5300, 23000, 62000], "Al in a cycle": [0, 1.3, 15, 120, 920, 7500, 44000], "Ni from the precursor alone, with no sink for its carbon": [0.13, 0.77, 18, 690, 4900, 19000, 46000], "Ni from the precursor alone, if its residues can form solids, and its carbon graphite, with no barrier": [0.13, 0.77, 19, 690, 4700, 17000, 40000], "atoms from Al(N(CH3)2)3 alone, in one dose after a long exposure of the clean face": [0.015, 0, 0.028, 0.14, 2.8, 35, 300], "atoms a nm² in a cycle with longer doses of Ni(Me-amd)2": {"125 °C": {"times as long": [1, 10, 100], "Ni": [1.6, 4.9, 45], "Al": [0.095, 0.13, 0.2]}, "150 °C": {"times as long": [1, 10, 100], "Ni": [4.2, 31, 330], "Al": [1.3, 1.2, 1.1]}, "175 °C": {"times as long": [1, 10, 100], "Ni": [17, 170, 1900], "Al": [3.9, 3.4, 3.0]}}, "still_changing_in_the_last_cycle": "100 °C", "C left in broken ligands by its first dose": [0.29, 3.3, 3.5, 3.4, 2.5, 2.0, 1.4]}, "RPBE": {"outcomes": {"50 °C": "self-limited growth, off the film's composition, with solid C favoured", "75 to 150 °C": "no growth of NiAl, with solid C favoured", "175 °C": "self-limited growth, off the film's composition, with solid C favoured", "200 to 325 °C": "unlimited growth, off the film's composition, with solid C favoured", "350 to 375 °C": "unlimited growth, off the film's composition", "400 °C": "unlimited growth", "425 °C": "unlimited growth, with solid C favoured", "450 to 475 °C": "unlimited growth, with solid AlN favoured", "500 to 525 °C": "unlimited growth, with solid AlN favoured; the co-reactant by itself, from the clean face, goes on depositing its own metal", "550 to 625 °C": "unlimited growth, off the film's composition, with solid AlN favoured; the co-reactant by itself, from the clean face, goes on depositing its own metal", "650 °C": "unlimited growth, off the film's composition; the co-reactant by itself, from the clean face, goes on depositing its own metal"}, "°C": [100, 150, 200, 250, 300, 350, 400], "Ni in a cycle": [0.082, 0.15, 0.7, 2.6, 7.2, 4.0, 2.0], "Al in a cycle": [0, 0, 0, 0, 0.034, 0.62, 2.1], "Ni from the precursor alone, with no sink for its carbon": [0, 0.015, 0.42, 2.5, 7.1, 4.0, 2.0], "Ni from the precursor alone, if its residues can form solids, and its carbon graphite, with no barrier": [0, 0.015, 0.42, 2.5, 7.1, 4.0, 2.0], "atoms a nm² in a cycle with longer doses of Ni(Me-amd)2": {"175 °C": {"times as long": [1, 10, 100], "Ni": [0.43, 0.83, 4.8]}}, "still_changing_in_the_last_cycle": "75 and 125 °C", "earlier_cycles_that_did_grow_where_the_last_doesn't,_if_ten_or_more": {"125 °C": 10, "150 °C": 46}, "C left in broken ligands by its first dose": [0, 0, 0, 0, 0, 0, 0]}, "rev-vdW-DF2, if every adsorbate crowds every other": {"50 °C": "no growth of NiAl", "75 °C": "self-limited growth, off the film's composition, with solid C favoured", "100 °C": "unlimited growth, off the film's composition, with solid C favoured", "125 °C": "self-limited growth, off the film's composition, with solid C favoured", "150 to 175 °C": "unlimited growth, off the film's composition, with solid C favoured", "200 °C": "growth, off the film's composition, with solid AlN favoured; the deposit rises steeply with a longer dose of Ni(Me-amd)2, to several layers", "225 to 425 °C": "unlimited growth, off the film's composition, with solid C favoured", "450 to 525 °C": "unlimited growth, with solid C favoured", "550 to 575 °C": "unlimited growth, off the film's composition, with solid AlN favoured", "600 to 650 °C": "unlimited growth, off the film's composition, with solid C favoured"}}, "one_simulated_cycle": {"about": "Cycle 100 of rev-vdW-DF2's simulation at 100 °C, on each nm². Only the largest amounts are given.", "doses": [{"dose": "Ni(Me-amd)2", "gases_given_off_less_taken_up": {"Ni(Me-amd)2(g)": -3.6, "CH3NC(CH3)NCH2(g)": 2.9, "HMe-amd(g)": 2.6, "H2(g)": 1.2, "CH3CHNCH3(g)": 1.0, "Al(N(CH3)2)2(Me-amd)(g)": 0.21, "[Al(N(CH3)2)3]2(g)": 0.033}, "left_after_its_purge": {"NH*": 6.3, "CN*": 2.5, "CH3N*": 2.3, "CH2N*": 0.49, "Al(N(CH3)2)(Me-amd)*": 0.45, "Ni*": 0.17}, "change_in_solids": {"Ni(s)": 3.6}}, {"dose": "Al(N(CH3)2)3", "gases_given_off_less_taken_up": {"CH3NCH2(g)": 0.59, "H2(g)": 0.5, "Al(N(CH3)2)2(Me-amd)(g)": 0.48, "[Al(N(CH3)2)3]2(g)": -0.38, "HCN(g)": 0.1, "CH3CHNCH3(g)": 0.062, "HN(CH3)2(g)": 0.03}, "left_after_its_purge": {"NH*": 6.3, "CN*": 2.5, "CH3N*": 1.9, "CH2N*": 0.76, "Al(N(CH3)2)2*": 0.38, "Al(N(CH3)2)*": 0.34}, "change_in_solids": {}}, {"dose": "H2", "gases_given_off_less_taken_up": {"H2(g)": -1.2, "HCN(g)": 0.5, "CH2NH(g)": 0.41, "CH4(g)": 0.043, "HN(CH3)2(g)": 0.031, "CH3NCH2(g)": 0.0065}, "left_after_its_purge": {"NH*": 6.4, "CH3N*": 2.1, "CN*": 1.4, "CH2N*": 0.66, "Al(N(CH3)2)2*": 0.36, "Al(N(CH3)2)*": 0.35}, "change_in_solids": {"Ni(s)": -0.02}}], "atoms_still_piling_up_in_each_cycle": {"N": 0.021}}, "simulated_window_up_to_400_°C": {"rev-vdW-DF2": "none", "r²SCAN+rVV10": "none", "optB88-vdW": "none", "RPBE": "none", "agreement": "No functional has one.", "rev-vdW-DF2, if every adsorbate crowds every other": "none", "self-limited growth, without the window's other conditions": {"rev-vdW-DF2": "50 °C", "r²SCAN+rVV10": "100 to 350 °C", "optB88-vdW": "50 to 75 °C", "RPBE": "50 and 175 °C"}}}